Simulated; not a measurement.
{"formula": "Zn4BeS5", "space_group": "I-4m2", "property": "point defect", "of": {"defect": "Zn on Be's site"}, "method": {"name": "DD-RSH-CAM supercell at one k-point, with the atoms held where r²SCAN left them after a search in PBEsol, and corrected for its size", "program": "VASP 6.6.1, with our DFT code for the band gap and the permittivities, and pydefect 0.10.1 for the correction", "known_error": "This sort of defect wasn't checked systematically, but donors' levels deeper than 0.1 eV were 0.4 eV from measured ones on average, and anion vacancies' 0.2 eV."}, "notes": ["Charges from +2 to −2 were calculated, in a supercell of 90 atoms whose images lie 11.2 Å apart. There, at one mean-value k-point, away from Γ, VASP relaxed 15 defect structures with PBEsol, and then, with r²SCAN, the best at each charge that the defect held. A relaxation stops, often at its first step in the second functional, once it is predicted to gain under 4 meV more in the first or 8 meV in the second, and that gain is counted. One that runs out of steps may have up to 50 meV left. The size correction (after Kumagai and Oba) uses a static permittivity of 8.2 to 8.5 by axis.", "An electron that might trap itself beside it wasn't sought. Only the nearest neighbours are listed, so longer bonds may be left out.", "The remaining notes are on the crystal's structure and ground state.", "The gap in r²SCAN is typically 20 to 30% too narrow, by our tests."], "values": {"host_band_gap_eV": 4.46, "stable_charges": [0], "transition_levels": []}, "structure": {"cell": {"a": 3.726, "c": 26.625}, "sites": [["Zn", "4e", 0, 0, 0.1981], ["Zn", "4e", 0, 0, 0.4057], ["Be", "2a", 0, 0, 0], ["S", "2c", 0, 0.5, 0.25], ["S", "4f", 0, 0.5, 0.042], ["S", "4f", 0, 0.5, 0.6462]], "relaxed_in": "r²SCAN", "starting_structure": "a calculated one, made by putting other elements into a structure from the Materials Project or the Crystallography Open Database and relaxing it with the learned potential PET-OMat"}, "ground_state": {"method": "r²SCAN", "program": "our DFT code", "energy_above_hull_meV_per_atom": 22, "magnetic_order": "none"}, "notes_on_the_results": {"notes": ["VASP then ran DD-RSH-CAM on two of the defect's structures and on the perfect cell, with the atoms held. Those are the states that were stable in r²SCAN or might become so, and the hybrid hasn't tested any other charge. The valence-band top is the perfect cell's highest level, moved by r²SCAN's step from its k-point to the true top, and the gap of 4.5 eV is DD-RSH-CAM's by our DFT code. DD-RSH-CAM's share of exact exchange falls from 100% at short range to 19% at long range, which is the inverse of the crystal's electronic permittivity, and is half way between at 0.4 Å.", "The defect is neutral at every Fermi level, with no level found in the gap. No positive state was found to be stable in the gap (though the crossing (+2/0) lies only 0.22 eV inside the valence band). No negative state was found to be stable in the gap.", "Counting from the valence-band top, the study from r²SCAN's energies, in HSE06's gap of 3.8 eV, has no level in the gap.", "At a charge of 0, it has 4 S at 2.34 Å, where Be had 4 S at 2.17 Å."]}, "run_times": {"this_property": ["Our DFT code, r²SCAN DFPT permittivity and Born charges with their ground state (10 atoms, 49 k-points, further k-points of its own for the field's response): 43 s on 4 vCPUs (AMD EPYC).", "Our DFT code, RPA@r²SCAN dielectric matrix at one q-point with its ground state (10 atoms, 9 k-points, 771 empty bands, 150 eV screening cutoff): 24 s on 16 vCPUs (AMD EPYC).", "Our DFT code, DD-RSH-CAM single point (10 atoms, 25 k-points): 17 s on 16 vCPUs (AMD EPYC).", "Our DFT code, DD-RSH-CAM's screened stand-in single point with band energies (10 atoms, 25 k-points, bands at 3 k-points): 89 s on 16 vCPUs (AMD EPYC).", "Our DFT code, r²SCAN single point (10 atoms, 49 k-points): 4 s on 4 vCPUs (Intel Xeon 6975P-C).", "Our DFT code, HSE06 single point with band energies (10 atoms, 25 k-points, bands at 3 k-points): 27 s on 16 vCPUs (AMD EPYC).", "Our DFT code, r²SCAN single point with band energies (10 atoms, 144 k-points, bands at 4 k-points): 11 s on 4 vCPUs (AMD EPYC).", "Our DFT code, r²SCAN DFPT Γ-point phonons, permittivity and Born charges with their ground state (10 atoms, 49 k-points, further k-points of its own for the field's response): 24 s on 16 vCPUs (AMD EPYC).", "pydefect, finite-size charge corrections, 15 runs: 2 to 3 s each on 4 vCPUs, summing to 35 s.", "Its runs, timed or not, include those on the perfect crystal, and the semilocal search for the defect's structures."]}}